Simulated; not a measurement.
{"series": "Capture at the (+2/+1) level of Ag on a cation's site, in several hosts", "what_changes": "the host", "about": "These values are gathered from the members' own records, and the series may have further members that aren't given here. A pair of members is compared in the methods that have both. The methods disagree on it if two put it in opposite orders, each by more than any stated margin, and it's otherwise too close to tell if one is within that margin. Signs are counted likewise. A percentage is null where the mean size is within the margin. Agreement between methods doesn't show that they're right.", "quantities": [{"quantity": "the level above the valence band, in eV", "methods_and_checks": ["DFT, in supercells of 120 to 224 sites, with the screened hybrid HSE06, r²SCAN with 1/ε∞ of exact exchange (DD-r²SCAN), the middle-range hybrid HISS and plain r²SCAN. Each has its own band edges and its own curves, along the line between the two charges' minima. A small v is a vacancy. HSE06's levels passed their lab check, missing 55 measured ones, mostly in Si, Ge and GaN, by 0.13 eV on average (10% of the gap), while HISS's and r²SCAN's failed it. HSE06's differences within a host missed by 0.14 eV, nearly their own mean size, its only three in oxides were about 0.4 eV too shallow, and no gate oxide or silicon nitride was checked."], "members": [{"member": "Ag_In in bixbyite In₂O₃", "note": "It lies on site 1 of In's 2 kinds (6 O at a mean 2.18 Å in the crystal). Its own record has further notes.", "HSE06": 0.49, "DD-r²SCAN": 0.82, "HISS": 0.72, "r²SCAN": 0.07}, {"member": "Ag_Ga in β-Ga₂O₃", "note": "It lies on site 2 of Ga's 2 kinds (6 O at a mean 2.00 Å in the crystal). Its own record has further notes. It's outside the gap in r²SCAN.", "HSE06": 0.35, "DD-r²SCAN": 0.8, "HISS": 0.65}, {"member": "Ag_Mg in rock-salt MgO", "note": "Its own record has further notes. It's outside the gap in r²SCAN.", "HSE06": 0.35, "DD-r²SCAN": 1.03, "HISS": 0.65, "r²SCAN": -0.15}, {"member": "Ag_Al in α-Al₂O₃", "note": "Its own record has further notes.", "HSE06": 0.77, "DD-r²SCAN": 1.47, "HISS": 1.07, "r²SCAN": 0.32}]}, {"quantity": "the mean of the two charges' relaxation energies, in eV", "methods_and_checks": ["DFT, in supercells of 120 to 224 sites, with the screened hybrid HSE06, r²SCAN with 1/ε∞ of exact exchange (DD-r²SCAN), the middle-range hybrid HISS and plain r²SCAN. Each has its own band edges and its own curves, along the line between the two charges' minima. A small v is a vacancy. These missed their lab check: 20 in HSE06, mostly in GaN, were too large by 0.17 eV on average (53% of their mean), as an offset and not a factor, though changes within a host were good to 28%."], "members": [{"member": "Ag_In in bixbyite In₂O₃", "note": "It lies on site 1 of In's 2 kinds (6 O at a mean 2.18 Å in the crystal). Its own record has further notes.", "HSE06": 0.92, "DD-r²SCAN": 0.97, "HISS": 1.08, "r²SCAN": 0.68}, {"member": "Ag_Ga in β-Ga₂O₃", "note": "It lies on site 2 of Ga's 2 kinds (6 O at a mean 2.00 Å in the crystal). Its own record has further notes. r²SCAN's rests on an extended curve.", "HSE06": 0.94, "DD-r²SCAN": 1.04, "HISS": 1.12, "r²SCAN": 0.66}, {"member": "Ag_Mg in rock-salt MgO", "note": "Its own record has further notes. r²SCAN's rests on an extended curve.", "HSE06": 1.19, "DD-r²SCAN": 1.31, "HISS": 1.33, "r²SCAN": 0.98}, {"member": "Ag_Al in α-Al₂O₃", "note": "Its own record has further notes.", "HSE06": 1.03, "DD-r²SCAN": 1.15, "HISS": 1.17, "r²SCAN": 0.82}], "agreement": {"margin": 0.03, "all methods": {"on_each_member's_sign": {"agree": 4, "disagree": 0}, "on_each_pair's_order": {"agree": 5, "disagree": 0, "too_close_to_tell": 1}}, "DD-r²SCAN against HSE06": {"on_each_member's_sign": {"agree": 4, "disagree": 0}, "on_each_pair's_order": {"agree": 5, "disagree": 0, "too_close_to_tell": 1}, "mean_difference": 0.0975, "mean_absolute_difference_as_percent_of_the_mean_size": 9.6, "mean_absolute_difference_in_changes_between_members_as_percent_of_their_mean_size": 25.6}, "HISS against HSE06": {"on_each_member's_sign": {"agree": 4, "disagree": 0}, "on_each_pair's_order": {"agree": 5, "disagree": 0, "too_close_to_tell": 1}, "mean_difference": 0.155, "mean_absolute_difference_as_percent_of_the_mean_size": 15.2, "mean_absolute_difference_in_changes_between_members_as_percent_of_their_mean_size": 15.6}, "r²SCAN against HSE06": {"on_each_member's_sign": {"agree": 4, "disagree": 0}, "on_each_pair's_order": {"agree": 5, "disagree": 0, "too_close_to_tell": 1}, "mean_difference": -0.235, "mean_absolute_difference_as_percent_of_the_mean_size": 23.0, "mean_absolute_difference_in_changes_between_members_as_percent_of_their_mean_size": 26.7}}}, {"quantity": "the classical barrier to capturing a hole, in eV, where the level is in the gap and the curves give one under 2.5", "methods_and_checks": ["DFT, in supercells of 120 to 224 sites, with the screened hybrid HSE06, r²SCAN with 1/ε∞ of exact exchange (DD-r²SCAN), the middle-range hybrid HISS and plain r²SCAN. Each has its own band edges and its own curves, along the line between the two charges' minima. A small v is a vacancy. These missed their lab check: half of 16 in HSE06 were 0.12 to 2.3 eV where the measured activation energy is under 0.09, so a high one doesn't show that the real capture is slow."], "members": [{"member": "Ag_In in bixbyite In₂O₃", "note": "It lies on site 1 of In's 2 kinds (6 O at a mean 2.18 Å in the crystal). Its own record has further notes.", "HSE06": 0.05, "DD-r²SCAN": 0.0, "HISS": 0.03}, {"member": "Ag_Ga in β-Ga₂O₃", "note": "It lies on site 2 of Ga's 2 kinds (6 O at a mean 2.00 Å in the crystal). Its own record has further notes.", "HSE06": 0.09, "DD-r²SCAN": 0.01, "HISS": 0.05}, {"member": "Ag_Mg in rock-salt MgO", "note": "Its own record has further notes. DD-r²SCAN's rests on an extended curve.", "DD-r²SCAN": 0.01, "HISS": 0.08}, {"member": "Ag_Al in α-Al₂O₃", "note": "Its own record has further notes.", "HSE06": 0.01, "DD-r²SCAN": 0.04, "HISS": 0.0, "r²SCAN": 0.07}]}]}